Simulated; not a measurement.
{"formula": "Zn2Te3O8", "space_group": "C2/c", "property": "electronic permittivity and Born charges", "method": {"name": "HSE06 perturbation theory, with the ions held, on the structure from r²SCAN", "program": "dft", "known_error": "In our tests of HSE06 on 19 crystals without moments, the electronic permittivity was typically 2% from the measured one, and at worst 35% too low."}, "notes": ["Those differ slightly, which adds to the error of any difference between the runs, and can by itself fail a check.", "The indices and the reflectance, at normal incidence, hold well below the gap and above the vibrations, and the polarisability is by Clausius and Mossotti's relation. A single permittivity is a mean over directions, and the single index and the reflectance follow from the mean electronic permittivity. The principal indices are listed lowest first, and the birefringence is their spread.", "Tensors have x along a and y in the plane of a and b, and a Born tensor is that of the atom at its site's listed position, with a row for each direction of the field. An element's sites are numbered in the structure's order.", "The structure's stability wasn't tested in HSE06.", "The values leave out spin–orbit coupling.", "The remaining notes are on the crystal's structure and ground state.", "The gap in r²SCAN is typically 20 to 30% too narrow, by our tests."], "caution": "Some of these results are doubtful; see the notes after them.", "values": {"electronic_permittivity": 3.85, "refractive_index": 1.96, "principal_refractive_indices": [1.866, 1.907, 2.105], "birefringence": 0.239, "reflectance_below_the_gap": 0.105, "electronic_polarisability_Å3_per_formula_unit": 22.4, "electronic_permittivity_tensor": [[3.96, 0, -0.39], [0, 3.48, 0], [-0.39, 0, 4.1]], "born_charges_e": [{"site": "Zn", "mean": 2.46, "tensor": [[2.36, 0.32, -0.04], [0.32, 2.65, 0.21], [0.24, -0.22, 2.38]]}, {"site": "Te1", "mean": 3.84, "tensor": [[5.28, 0, -1.5], [0, 1.48, 0], [-1.41, 0, 4.76]]}, {"site": "Te2", "mean": 3.89, "tensor": [[3.72, 1.61, -0.92], [1.0, 3.62, 0.16], [-0.87, -0.38, 4.33]]}, {"site": "O1", "mean": -1.9, "tensor": [[-2.13, -0.54, -0.41], [-0.19, -1.24, 0.2], [-0.37, -0.3, -2.32]]}, {"site": "O2", "mean": -2.35, "tensor": [[-2.75, 1.17, 1.62], [0.17, -1.85, -0.8], [1.04, -1.08, -2.44]]}, {"site": "O3", "mean": -1.88, "tensor": [[-1.26, -0.34, -0.03], [-0.55, -1.9, -0.65], [-0.46, -0.23, -2.49]]}, {"site": "O4", "mean": -2.15, "tensor": [[-2.58, 0.25, 0.52], [0.28, -2.03, -0.48], [1.12, -0.52, -1.84]]}]}, "structure": {"cell": {"a": 12.696, "b": 5.192, "c": 11.833, "beta": 99.71}, "sites": [["Zn", "8f", 0.2275, 0.2197, 0.3427], ["Te", "4e", 0, 0.8664, 0.25], ["Te", "8f", 0.1368, 0.2035, 0.0534], ["O", "8f", 0.0815, 0.0908, 0.3545], ["O", "8f", 0.1133, 0.1037, 0.6411], ["O", "8f", 0.1971, 0.388, 0.1863], ["O", "8f", 0.2355, 0.5179, 0.4624]], "relaxed_in": "r²SCAN", "starting_structure": "a measured one from the Crystallography Open Database"}, "ground_state": {"method": "r²SCAN", "program": "dft", "energy_above_hull_meV_per_atom": 0, "magnetic_order": "none"}, "notes_on_the_results": {"notes": ["The field's k-mesh was a little too coarse. So HSE06's response is corrected by two thirds of the change that r²SCAN shows from that mesh to a converged one, since HSE06's electronic permittivity changed by about that share in our tests. Uncorrected, the mean electronic permittivity is 3.81."]}, "run_times": {"this_property": ["HSE06 single point (26 atoms, 9 k-points): 14 s on 16 vCPUs (AMD EPYC).", "HSE06 DFPT permittivity and Born charges with their ground state (26 atoms, 9 k-points): 15 min on 16 vCPUs (Intel Xeon).", "r²SCAN DFPT permittivity and Born charges with their ground state (26 atoms, 9 k-points): 72 s on 16 vCPUs (AMD EPYC).", "r²SCAN DFPT permittivity and Born charges with their ground state (26 atoms, 24 k-points, further k-points of its own for the field's response): 16 s on 16 vCPUs (AMD EPYC).", "Together these used 4.4 vCPU-hours."]}}